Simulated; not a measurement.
{"formula": "La2CuAu3Si4", "space_group": "P-4m2", "property": "plasma frequency and Fermi velocity", "method": {"name": "r²SCAN", "program": "The DFT code and BoltzTraP2 26.3.1", "known_error": "In our tests on 28 metals, its plasma frequencies missed the measured ones by 13% in the median and were mostly too high, most of all in the magnets Fe and FeSn, at 1.7 and 2.6 times the measured."}, "notes": ["BoltzTraP2 interpolated the bands from 4609 irreducible k-points. The sums over the Fermi surface are at 300 K, without spin–orbit coupling. The plasma frequency is Drude's, unscreened. All electrons are taken to have one mean free path λ, which isn't calculated. Correlations that make electrons heavier are left out."], "values": {"plasma_frequency_eV": 4.22, "rms_fermi_velocity_1e5_m_per_s": 6.01, "resistivity_times_mean_free_path_1e-16_ohm_m2": 18.7, "lowest_plasma_frequency_eV": 2.87, "highest_plasma_frequency_eV": 4.75, "resistivity_times_mean_free_path_along_best_axis_1e-16_ohm_m2": 15.2, "resistivity_times_mean_free_path_along_worst_axis_1e-16_ohm_m2": 34.0}, "structure": {"cell": {"a": 4.339, "c": 10.174}, "sites": [["La", "2g", 0, 0.5, 0.246], ["Cu", "1a", 0, 0, 0], ["Au", "1b", 0.5, 0.5, 0], ["Au", "2g", 0, 0.5, 0.6266], ["Si", "1c", 0.5, 0.5, 0.5], ["Si", "1d", 0, 0, 0.5], ["Si", "2g", 0, 0.5, 0.8733]], "relaxed_in": "r²SCAN", "starting_structure": "a calculated one from the Alexandria database"}, "ground_state": {"method": "r²SCAN", "program": "dft", "energy_above_hull_meV_per_atom": 43, "magnetic_order": "none"}, "notes_on_the_results": {"notes": ["The plasma frequency is 4.75 eV in the ab plane and 2.87 along c, with a root mean square of 4.22. On their own k-mesh, these sums have 0.36 states per eV and atom at the Fermi level.", "The resistivity times λ is 15.2 × 10⁻¹⁶ Ω m² in the ab plane and 34.0 along c, with a harmonic mean of 18.7."]}, "run_times": {"this_property": ["r²SCAN single point with band energies (10 atoms, 256 k-points, bands at 50 k-points): 27 s on 4 vCPUs (AMD EPYC).", "r²SCAN single point with band energies, 14 runs (10 atoms, 256 k-points): from 13 s (bands at 126 k-points) to 56 s (bands at 1,152 k-points) on 16 vCPUs (AMD EPYC), summing to 6.3 min.", "BoltzTraP2, band interpolation and Boltzmann transport, 5 runs (10 atoms, 5 bands): from 6 s (126 irreducible k-points) to 21 s (1,768 irreducible k-points) on 4 vCPUs (AMD EPYC), summing to 47 s.", "BoltzTraP2, band interpolation and Boltzmann transport (10 atoms, 5 bands, 4,609 irreducible k-points): 96 s on 32 vCPUs (Intel Xeon).", "Together these used 2.6 vCPU-hours."]}}